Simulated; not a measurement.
{"formula": "VRh2Pt4", "space_group": "C2/m", "property": "a calculation that gave no result", "of": {"calculation": "the spins' linear response", "settings": {"transition": "Curie", "functional": "r2SCAN"}}, "method": {"name": "the spins' linear response, for the crystal as relaxed in r²SCAN", "program": "dft"}, "caution": "The crystal's structure or ground state is in some doubt; see the notes after the results.", "structure": {"cell": {"a": 8.627, "b": 3.851, "c": 6.165, "beta": 98.61}, "sites": [["V", "2a", 0, 0, 0], ["Rh", "4i", 0.2876, 0, 0.8701], ["Pt", "4i", 0.146, 0, 0.4176], ["Pt", "4i", 0.4337, 0, 0.2773]], "relaxed_in": "r²SCAN", "starting_structure": "a calculated one from the Alexandria database"}, "ground_state": {"method": "r²SCAN", "program": "dft", "energy_above_hull_meV_per_atom": 50, "magnetic_order": "ferrimagnetic", "kind_of_order_is_decided_in_this_method": false}, "notes_on_the_results": {"notes": ["The calculation in r²SCAN gave no ordering temperature. On the response's finer mesh some of its spins lose over half of their moment, which makes it another magnetic state, so there are no values.", "The remaining notes are on the crystal's structure and ground state.", "The magnetic order is undecided, since the lowest states are too close to rank with confidence. DFT often gives a metal weak moments that the real one lacks, so this one's may not be real."]}, "run_times": {"this_calculation": ["r²SCAN single point (7 atoms, 180 k-points, spin-polarised, light settings): 15 s on 4 vCPUs (AMD EPYC).", "r²SCAN single point with exchange couplings (7 atoms, 972 k-points, spin-polarised): 23 min on 16 vCPUs (AMD EPYC).", "Together these used 6.2 vCPU-hours."]}}